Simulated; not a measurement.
{"material": "amorphous Si₅₉Al₃₃Li₈ oxide", "family": "silicate glasses and oxynitrides", "design": {"base": "Si", "second": "Al", "second_percent": 33, "third": "Li", "third_percent": 8, "fourth": null, "fourth_percent": 0, "nitrogen": 0}, "nominal_atomic_percent": {"Al": 12.15, "Li": 2.95, "O": 63.17, "Si": 21.73}, "method": "One cell of this glass, which learned potentials quenched from the melt and DFT then relaxed. One cell's values scatter about the glass's. Springs kept the hot anions from pairing. So fast a quench leaves more disorder than a real glass has, and the composition may really crystallise or unmix. VASP then calculated the cells in r²SCAN+rVV10 at one k-point, without spin. A cell counts as relaxed if no force is over 0.15 eV/Å. A learned potential proposes how the ions follow a strain or a field, and directions in which it slides are pinned. That can leave one cell's modulus a fifth too high. The moduli are Voigt's averages, an upper bound. Neighbours are counted within 1.32 times the cation's usual distance to its three nearest anions, and their means are over the cations. The mean bond length averages each kind of bond's median. The formation energy is from the elements' crystals and molecules, whose runs had their own cutoff and k-meshes, with no correction. The electrons' responses are plain r²SCAN's. The spectrum is of independent electrons on a finer mesh, with the empty bands raised by HSE06's shift. Tauc's line is fitted where α is 30,000 to 200,000 per cm, and no gap is given where it ends well below the cells' lowest transitions. The index is at 633 nm, from ε∞ in a finite field, with that spectrum's dispersion.", "check_against_measurements": {"summary": "Against measurements on dense films and bulk glasses of oxides and oxynitrides, this method's mean error, and its root-mean-square error in a change, were: density 1% low and 5% (45 cases); Young's modulus 18% low and 21% (29 cases); index 1% high and 3% (34 cases); dielectric constant κ 3% low and 37% (76 cases); Tauc gap 13% low and 23% (31 cases, and 1 with no value). Over amorphous materials of all sorts, they were 1% high and 2% for 50 bond lengths, and 1% high and 13% for 53 coordination numbers. No formation energy or thermal conductivity was compared.", "properties": {"density": {"bar": "met", "least_change_taken_as_resolved": "12%"}, "Young's modulus": {"bar": "missed, with an error in a change of 21% (23% among films), against a bar of 11% and 64% for predicting no change", "least_change_taken_as_resolved": "26%"}, "refractive index": {"bar": "missed, with an error in a change of 4.1% among films, against a bar of 3.5% and 19% for predicting no change", "least_change_taken_as_resolved": "7%"}, "dielectric constant κ": {"bar": "missed, with an error in a change of 37% (45% among films), against a bar of 15% and 90% for predicting no change", "least_change_taken_as_resolved": "57%"}, "Tauc gap": {"bar": "missed, with an error in a change of 23%, against a bar of 9% and 39% for predicting no change", "least_change_taken_as_resolved": "26%"}, "mean bond length": {"bar": "missed, with an error in a change of 2.7% among films, against a bar of 2% and 22% for predicting no change", "least_change_taken_as_resolved": "4%"}, "mean coordination number": {"bar": "missed, with an error in a change of 13% (15% among films), against a bar of 10% and 69% for predicting no change", "least_change_taken_as_resolved": "17%"}}}, "atoms_in_the_cell": {"Al": 11, "Li": 3, "O": 62, "Si": 22}, "density_g_per_cm3": 2.411, "youngs_modulus_gpa": 90.865, "mean_coordination": 4.167, "mean_bond_length_angstrom": 1.708, "formation_energy_ev_per_atom": -2.996, "bulk_modulus_gpa": 56.773, "shear_modulus_gpa": 36.84, "failures": [], "structure_from_the_learned_potential": {"cubic_cell_side_angstrom": 11.002, "positions_angstrom": {"Al": [[3.395, 6.109, 4.313], [4.788, 5.395, 2.27], [9.595, 6.896, 9.474], [6.3, 7.076, 8.797], [2.91, 7.521, 6.626], [7.953, 9.294, 8.772], [5.819, 3.839, 10.912], [0.566, 6.209, 5.679], [6.218, 6.631, 5.432], [3.172, 4.44, 7.403], [4.218, 0.639, 5.452]], "Li": [[8.179, 3.864, 9.183], [0.631, 7.497, 3.414], [4.971, 0.543, 2.691]], "O": [[2.638, 0.765, 6.047], [2.03, 2.695, 4.33], [3.707, 8.996, 0.788], [0.287, 9.872, 0.096], [4.759, 10.441, 4.22], [3.663, 8.149, 5.152], [7.28, 3.832, 6.963], [6.299, 4.426, 1.829], [2.083, 3.211, 6.943], [8.193, 0.701, 0.548], [6.02, 6.107, 7.191], [3.651, 4.427, 3.297], [4.44, 10.33, 9.451], [2.593, 6.77, 10.942], [4.996, 6.998, 9.886], [4.575, 2.078, 4.532], [1.665, 6.25, 4.327], [0.209, 5.116, 6.977], [5.249, 6.024, 4.122], [6.092, 8.717, 8.192], [3.081, 0.448, 0.301], [1.805, 2.653, 0.332], [1.179, 7.757, 6.516], [3.252, 5.831, 6.254], [4.731, 3.679, 7.201], [8.847, 0.914, 6.205], [0.227, 1.699, 5.878], [5.546, 10.884, 0.896], [7.143, 9.662, 10.309], [9.289, 3.408, 5.344], [4.586, 2.585, 10.84], [8.048, 9.604, 7.026], [0.935, 9.716, 8.484], [3.499, 8.368, 7.961], [6.242, 8.341, 5.313], [3.61, 2.059, 2.203], [10.251, 7.413, 0.024], [8.08, 7.63, 3.425], [9.574, 5.174, 9.092], [4.507, 5.089, 0.453], [10.075, 2.59, 0.169], [8.338, 2.687, 2.167], [10.219, 6.678, 4.627], [8.676, 5.147, 2.916], [7.854, 5.761, 5.275], [10.27, 7.695, 8.1], [9.779, 2.942, 7.789], [7.522, 9.728, 2.036], [3.249, 5.157, 8.982], [9.47, 10.194, 9.194], [6.968, 3.594, 4.219], [7.476, 3.1, 10.763], [0.673, 3.685, 9.324], [0.463, 1.022, 9.64], [4.762, 10.234, 6.626], [6.264, 4.655, 9.269], [3.641, 6.856, 2.394], [10.527, 9.718, 6.239], [10.045, 8.892, 2.291], [7.953, 7.435, 9.2], [8.734, 10.01, 4.39], [1.32, 8.079, 1.724]], "Si": [[9.802, 2.193, 6.339], [0.178, 8.78, 7.395], [10.643, 4.296, 8.236], [9.015, 10.287, 5.992], [8.82, 6.339, 3.991], [3.468, 2.845, 3.624], [8.612, 9.133, 3.047], [2.839, 7.7, 1.231], [4.916, 9.19, 5.22], [8.554, 2.257, 0.612], [4.666, 9.43, 8.146], [5.969, 4.496, 7.694], [3.281, 2.028, 0.586], [7.568, 3.956, 2.743], [10.92, 8.547, 0.928], [4.215, 10.346, 0.054], [7.146, 10.474, 0.637], [3.808, 5.984, 10.218], [0.503, 2.46, 10.373], [10.981, 10.471, 9.6], [7.842, 4.058, 5.482], [1.778, 2.104, 5.847]]}}, "structure_relaxed_by_dft": {"cubic_cell_side_angstrom": 10.991, "positions_angstrom": {"Al": [[3.391, 6.104, 4.301], [4.79, 5.397, 2.272], [9.583, 6.884, 9.464], [6.294, 7.07, 8.784], [2.906, 7.505, 6.611], [7.949, 9.279, 8.759], [5.821, 3.84, 10.911], [0.556, 6.205, 5.669], [6.198, 6.627, 5.434], [3.166, 4.433, 7.394], [4.217, 0.63, 5.443]], "Li": [[8.168, 3.847, 9.154], [0.621, 7.506, 3.412], [4.979, 0.576, 2.701]], "O": [[2.636, 0.752, 6.038], [2.027, 2.689, 4.329], [3.713, 8.986, 0.786], [0.277, 9.876, 0.101], [4.755, 10.426, 4.207], [3.668, 8.13, 5.141], [7.277, 3.83, 6.973], [6.286, 4.401, 1.836], [2.081, 3.199, 6.942], [8.193, 0.698, 0.545], [6.008, 6.102, 7.187], [3.651, 4.428, 3.299], [4.435, 10.328, 9.437], [2.584, 6.766, 10.926], [4.988, 7.0, 9.869], [4.577, 2.075, 4.531], [1.66, 6.253, 4.321], [0.211, 5.103, 6.961], [5.249, 6.024, 4.109], [6.088, 8.71, 8.18], [3.074, 0.449, 0.304], [1.806, 2.66, 0.336], [1.177, 7.741, 6.512], [3.256, 5.817, 6.24], [4.725, 3.668, 7.195], [8.831, 0.914, 6.193], [0.225, 1.69, 5.872], [5.544, 10.886, 0.889], [7.141, 9.651, 10.293], [9.286, 3.413, 5.34], [4.584, 2.589, 10.826], [8.04, 9.59, 7.018], [0.942, 9.698, 8.485], [3.496, 8.359, 7.94], [6.25, 8.334, 5.309], [3.614, 2.062, 2.201], [10.241, 7.408, 0.02], [8.058, 7.618, 3.41], [9.56, 5.167, 9.08], [4.512, 5.094, 0.455], [10.074, 2.589, 0.175], [8.329, 2.667, 2.179], [10.194, 6.677, 4.63], [8.656, 5.133, 2.927], [7.833, 5.755, 5.276], [10.257, 7.685, 8.093], [9.767, 2.935, 7.785], [7.507, 9.719, 2.032], [3.242, 5.152, 8.97], [9.46, 10.194, 9.17], [6.955, 3.578, 4.233], [7.475, 3.105, 10.762], [0.678, 3.688, 9.312], [0.469, 1.03, 9.62], [4.763, 10.227, 6.615], [6.253, 4.653, 9.272], [3.634, 6.849, 2.392], [10.522, 9.711, 6.236], [10.034, 8.874, 2.293], [7.944, 7.425, 9.191], [8.727, 9.997, 4.383], [1.322, 8.083, 1.72]], "Si": [[9.791, 2.19, 6.33], [0.181, 8.767, 7.388], [10.631, 4.292, 8.226], [9.007, 10.275, 5.983], [8.796, 6.334, 3.993], [3.466, 2.846, 3.623], [8.597, 9.121, 3.041], [2.838, 7.694, 1.229], [4.92, 9.177, 5.211], [8.553, 2.254, 0.616], [4.662, 9.421, 8.134], [5.958, 4.491, 7.697], [3.28, 2.031, 0.586], [7.554, 3.935, 2.753], [10.909, 8.543, 0.927], [4.213, 10.341, 0.053], [7.141, 10.465, 0.632], [3.806, 5.978, 10.207], [0.509, 2.465, 10.362], [10.971, 10.468, 9.588], [7.835, 4.054, 5.489], [1.776, 2.093, 5.844]]}}, "run_times": ["melt and quench on the learned potential PET-MAD-S 1.6 (with VASP's single points, to correct its pressure), 6 runs (98 to 103 atoms): 2,687 to 7,075 s each on 4 vCPUs (AMD EPYC, Intel Xeon).", "r²SCAN+rVV10 relaxation in VASP, 6 runs (98 to 103 atoms): 231 to 521 s each on 16 vCPUs (AMD EPYC, Intel Xeon).", "r²SCAN response to a field in VASP, 4 runs (98 to 103 atoms): 579 to 1,379 s each on 16 vCPUs (AMD EPYC, Intel Xeon).", "r²SCAN response to a field in VASP (again, by damped steps, as the Born charges had missed their sum rule), 3 runs (98 to 103 atoms): 840 to 1,505 s each on 16 vCPUs (AMD EPYC, Intel Xeon).", "r²SCAN+rVV10 force constants in VASP, 4 runs (98 to 103 atoms): 366 to 596 s each on 16 vCPUs (AMD EPYC, Intel Xeon).", "r²SCAN+rVV10 elastic constants in VASP, 6 runs (98 to 103 atoms): 586 to 974 s each on 16 vCPUs (AMD EPYC, Intel Xeon).", "HSE06 levels in VASP, 4 runs (98 to 103 atoms): 130 to 184 s each on 16 vCPUs (AMD EPYC, Intel Xeon).", "r²SCAN optical spectrum in VASP, 4 runs (98 to 103 atoms): 322 to 573 s each on 16 vCPUs (AMD EPYC, Intel Xeon)."]}